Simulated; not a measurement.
{"formula": "Rb3Mg2MnCl9", "space_group": "P-3m1", "property": "band gap", "method": {"name": "HSE06, without phonons or spin–orbit coupling", "program": "dft"}, "notes": ["Whether the gap is direct is judged in the zone of the magnetic cell, which is twice as large as the crystal's primitive cell and folds its bands.", "Excitations within a partly filled d shell can absorb light far below this gap.", "The remaining notes are on the crystal's structure and ground state.", "r²SCAN+U+rVV10 can choose the wrong magnetic order, or give one to a crystal that really has none."], "structure": {"cell": {"a": 7.059, "c": 8.645}, "sites": [["Rb", "1a", 0, 0, 0], ["Rb", "2d", "1/3", "2/3", 0.3341], ["Mg", "2d", "1/3", "2/3", 0.8354], ["Mn", "1b", 0, 0, 0.5], ["Cl", "3e", 0.5, 0, 0], ["Cl", "6i", 0.1678, 0.8322, 0.6684]], "relaxed_in": "r²SCAN+U+rVV10 (U = 1.7 eV on Mn)", "starting_structure": "a calculated one from the Alexandria database"}, "values": {"band_gap_eV": 5.32, "gap_type": "indirect", "least_direct_gap_eV": 5.37, "sizes_of_the_largest_moments_within_atomic_spheres_μB": {"Mn": 4.48}}, "ground_state": {"method": "r²SCAN+U+rVV10", "program": "dft", "energy_above_hull_meV_per_atom": 2, "band_gap_eV": 4.71, "magnetic_order": "antiferromagnetic"}, "notes_on_the_results": {"notes": ["The remaining notes are on the crystal's structure and ground state.", "The spins lie 7.1 Å or more apart and hardly couple, so they would be paramagnetic at all but the lowest temperatures."], "on_the_method": {"known_error": "We have no test on such salts of divalent manganese, and in our tests on ten ionic halides without moments, to which it gave 4 to 6 eV, HSE06 was 1.1 to 2.6 eV narrower than the measured band gap."}}, "run_times": {"this_property": ["HSE06 single point with band energies (30 atoms, 12 k-points, bands at 7 k-points, spin-polarised): 3.2 min on 32 vCPUs (Intel Xeon)."]}}